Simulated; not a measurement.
{"property": "binding energies and charge levels of a defect pair", "host": "bixbyite In₂O₃", "formula": "In2O3", "space_group": "Ia-3", "defect": "Ge on a site of In next to Mg on a site of In", "symbol": "Ge_In–Mg_In", "method": "The defects' values and the gaps are calculated by DFT, and not measured. The main ones are the hybrid HSE06's, with PBE0's and r²SCAN's beside them where those were obtained. The program is the DFT code (and for some runs version 0.2.0), a plane-wave PAW code, at 420 eV, with one mean-value k-point in each supercell. In every functional the cell is held at r²SCAN's lattice, and the host's sites and the distances between them are r²SCAN's. At each charge r²SCAN relaxed many starts in the small cell (sites, bonds made or broken, spins and random moves), and the best of those in the main cell. HSE06 then relaxed the best few at the charges that might be stable, with further starts where a carrier might settle on one atom. PBE0, whose gap is wider, relaxed HSE06's lowest states again. Charged cells have Kumagai and Oba's correction (Phys. Rev. B 89, 195205), by our own code, with the static permittivity. Band edges are the perfect crystal's in the same functional, a hybrid's from a coarse mesh plus r²SCAN's change to a fine one, and they aren't shifted to the measured gap. As a check of the size, r²SCAN's lowest structures were relaxed again in the large cell. There is no spin–orbit coupling, dispersion term or vibrational energy. Each run's spin is collinear and fixed. Open shells with no net spin were tried only on dangling bonds in a covalent crystal, or where some moments had turned over by themselves. Holes on separate anions were mostly tried only with parallel spins, so their net spin is undecided.", "known_error": "Against 60 measured levels of pairs, most of them in Si and none a deep one in an oxide, this method's HSE06 missed by 0.09 eV on average and by at most 0.42, so close levels or spins may be in the wrong order, and 14 of the 60 came out metastable or at or beyond a band's edge. Against 18 measured binding energies HSE06 missed by 0.21 eV on average and by at most 0.74, nearly always binding too strongly. Other functionals' values weren't checked against measurements. Levels in wide-gap oxides and nitrides are probably less sure, since they move with the share of exact exchange. The large cell moved about 95% of r²SCAN's levels and bindings by 0.09 eV or less, though it tends to move a layered host's further. Searching 61 defects again, with three times the random moves, found a lower state in HSE06 for 5 of them, by 0.2 to 0.5 eV, and at 7 of 183 stable charges.", "definitions": "The two parts are nearest neighbours of their kinds of site, and an interstitial lies beside its partner or on an atom beside it. A binding energy is the separate parts' energy less the pair's, so it's positive where they attract. At a fixed charge the parts share it in the cheapest way that their counted states allow, which may leave a hole (h⁺) or an electron (e⁻) to the crystal. At a given Fermi level each has its own stable charge, and electrons come and go at that level. A neutral defect is the lowest of its neutral state and its charged ones with their carriers given to the crystal, at the band's edge or self-trapped. Each charge has the lowest sites, shape and spin that were found for it, so a level may join states on unlike sites. Levels are thermodynamic. Stable charges, structures and unlabelled values are HSE06's. A level at or just beyond an edge is of a localised state, and may lie inside the real gap, above all where HSE06's is too narrow. Another functional's values are for the same charges, from its own valence band, and may lie outside its own gap. They're left out where no such state was obtained in it, or its lowest isn't counted. A state isn't counted if a carrier has over 30% of its weight spread on the far half of the atoms, so shallow, hydrogen-like levels are missing, and such a donor or acceptor shows as charged across the gap. Nor is one in which the host breaks down at an extreme charge, by joining its anions with more holes than the parts bring or by further atoms leaving their sites, though most that have a milder charge's shape do count, as do most pairs with v_O at +2. Such states weren't searched in full. A state's energy is its cell's less the perfect cell's, with its electrons exchanged at the valence band's top and no reservoir for its atoms. Its nearest atoms are in Å from its middle. An atom's moment is the spin in its share of the cell, which can be a neighbour's dangling bond's. A small v is a vacancy.", "notes_with_values_in_HSE06_unless_they_name_another_method": ["Some of these results are doubtful; see the notes after them."], "band_gap_eV": {"HSE06": 2.6, "PBE0": 3.3, "r2SCAN": 1.66}, "binding_energies": {"at_fixed_charge": [{"reaction": "Ge_In(+1) + Mg_In(0) → Ge_In–Mg_In(+1)", "binding_eV": {"HSE06": 0.19, "PBE0": 0.19, "r2SCAN": 0.15, "r2SCAN_in_the_large_cell": 0.17}}, {"reaction": "Ge_In(+1) + Mg_In(-1) → Ge_In–Mg_In(0)", "binding_eV": {"HSE06": 0.4, "PBE0": 0.4, "r2SCAN": 0.39, "r2SCAN_in_the_large_cell": 0.4}}], "by_fermi_level_in_HSE06": [{"fermi_level": "the host's own trapped hole's", "reaction": "Ge_In(+1) + Mg_In(+1) + e⁻ → Ge_In–Mg_In(+1)", "doubt": "Undecided, since in HSE06 it would move by -0.9 eV with the rearranged states that aren't counted.", "binding_eV": {"HSE06": -0.06}}, {"fermi_level": "mid-gap", "reaction": "Ge_In(+1) + Mg_In(-1) → Ge_In–Mg_In(0)", "binding_eV": {"HSE06": 0.4}}, {"fermi_level": "the conduction band's bottom", "reaction": "Ge_In(+1) + Mg_In(-1) → Ge_In–Mg_In(0)", "binding_eV": {"HSE06": 0.4}}], "between_neutral_defects_in_HSE06": {"binding_eV": {"HSE06": 2.24}, "with_their_carriers_in_the_crystal": ["Ge_In(+1)"]}}, "stable_charges_in_HSE06": [1, 0], "charge_transition_levels": [{"transition": "(+1/0)", "above_valence_band_eV": {"HSE06": 0.54, "PBE0": 0.92, "r2SCAN": -0.02, "r2SCAN_in_the_large_cell": -0.02}, "below_conduction_band_in_HSE06_eV": 2.06}], "parts_alone": {"Ge_In": {"stable_charges_in_HSE06": [1], "charge_transition_levels": []}, "Mg_In": {"stable_charges_in_HSE06": [1, 0, -1], "charge_transition_levels": [{"transition": "(+1/0)", "above_valence_band_eV": {"HSE06": 0.36, "PBE0": 0.74, "r2SCAN": -0.05, "r2SCAN_in_the_large_cell": -0.04}, "below_conduction_band_in_HSE06_eV": 2.25}, {"transition": "(0/-1)", "above_valence_band_eV": {"HSE06": 0.76, "PBE0": 1.14, "r2SCAN": 0.22, "r2SCAN_in_the_large_cell": 0.22}, "below_conduction_band_in_HSE06_eV": 1.84}]}}, "states": [{"method": "HSE06", "charge": 1, "stable_for_fermi_levels_eV": [0.0, 0.54], "net_spin_μB": 1, "structure": "One Ge lies on a 6-fold site of In, with 6 O at 1.91 to 1.98 Å. One Mg lies on a 6-fold site of In, with 6 O at 2.09 to 2.28 Å. Those two atoms are 3.20 Å apart. Its largest moments, in μB, are 0.78 on O and 0.14 on O.", "energy_eV": {"HSE06": 4981.391}, "of_which_Kumagai_Oba_correction_eV": -0.015, "nearest_atoms": ["Ge -1.02 0.02 1.23", "Mg 1.02 -0.02 -1.23", "O 0.21 1.26 0.47", "O -0.24 -1.25 0.00", "O -2.30 0.80 -0.03", "O 0.21 -0.78 2.53", "O -2.31 -1.24 2.05", "O -1.84 1.29 2.51", "O 2.65 -0.89 -0.26", "O 0.03 1.41 -2.42", "O 2.75 0.81 -2.13", "O 0.37 -1.33 -2.79"], "next_state_found": {"method": "HSE06", "higher_by_eV": {"HSE06": 0.13}, "net_spin_μB": 1, "structure": "One Ge lies on a 6-fold site of In, with 6 O at 1.91 to 1.97 Å. One Mg lies on a 6-fold site of In, with 6 O at 2.04 to 2.24 Å. Those two atoms are 3.71 Å apart. Its largest moments, in μB, are 0.81 on O."}}, {"method": "HSE06", "charge": 0, "stable_for_fermi_levels_eV": [0.54, 2.6], "net_spin_μB": 0, "structure": "One Ge lies on a 6-fold site of In, with 6 O at 1.90 to 1.99 Å. One Mg lies on a 6-fold site of In, with 6 O at 2.08 to 2.40 Å. Those two atoms are 3.33 Å apart.", "energy_eV": {"HSE06": 4981.935}, "of_which_Kumagai_Oba_correction_eV": 0, "nearest_atoms": ["Ge -1.08 0.01 1.27", "Mg 1.08 -0.01 -1.27", "O 0.15 1.27 0.53", "O -0.32 -1.25 0.05", "O -2.37 0.79 0.03", "O 0.14 -0.79 2.58", "O -1.91 1.27 2.56", "O -2.38 -1.25 2.10", "O 2.56 -0.95 -0.16", "O 2.62 0.96 -2.34", "O 0.32 -1.35 -2.74", "O -0.12 1.39 -2.36"], "next_state_found": {"method": "HSE06", "higher_by_eV": {"HSE06": 0.1}, "net_spin_μB": 0, "structure": "One Ge lies on a 6-fold site of In, with 6 O at 1.91 to 1.98 Å. One Mg lies on a 6-fold site of In, with 6 O at 2.08 to 2.24 Å. Those two atoms are 3.80 Å apart."}}], "search": {"charges_tried": [-2, -1, 0, 1, 2], "r2SCAN_relaxations_in_the_small_cell": 250, "r2SCAN_relaxations_in_the_main_cell": 14, "HSE06_relaxations": 14}, "host_crystal": {"lattice": "relaxed in r²SCAN", "primitive_cell_Å": ["5.0785 5.0785 5.0785", "5.0785 -5.0785 -5.0785", "-5.0785 5.0785 -5.0785"], "atoms_Å": ["In 0.0000 0.0000 0.0000", "In 0.0000 5.0785 0.0000", "In 0.0000 0.0000 -5.0785", "In 5.0785 0.0000 0.0000", "In -2.1945 5.0785 -2.5393", "In 7.2731 0.0000 -2.5393", "In 2.1945 0.0000 -2.5393", "In 2.8840 5.0785 -2.5393", "In 2.5393 2.8840 0.0000", "In 2.5393 2.1945 -5.0785", "In 7.6178 2.1945 0.0000", "In -2.5393 2.8840 -5.0785", "In 0.0000 2.5393 -7.2731", "In 5.0785 2.5393 2.1945", "In 5.0785 2.5393 -2.8840", "In 0.0000 2.5393 -2.1945", "O 0.9685 1.4232 -3.7361", "O 4.1100 3.6553 -1.3424", "O -0.9685 3.6553 -3.7361", "O 6.0471 1.4232 -1.3424", "O 0.9685 8.7339 -1.3424", "O 4.1100 -3.6553 -3.7361", "O -0.9685 6.5017 -1.3424", "O 6.0471 -1.4232 -3.7361", "O 1.3424 6.0471 -3.6553", "O 3.7361 -0.9685 -1.4232", "O 1.3424 4.1100 -1.4232", "O 3.7361 0.9685 -3.6553", "O 3.7361 6.0471 3.6553", "O 1.3424 -0.9685 -8.7339", "O 3.7361 4.1100 1.4232", "O 1.3424 0.9685 -6.5017", "O 1.4232 6.4210 0.9685", "O 3.6553 -1.3424 -6.0471", "O 3.6553 6.4210 -0.9685", "O 1.4232 -1.3424 -4.1100", "O 3.6553 3.7361 -4.1100", "O 1.4232 1.3424 -0.9685", "O 1.4232 3.7361 -6.0471", "O 3.6553 1.3424 0.9685"], "static_permittivity_in_r2SCAN_xx_yy_zz": [10.5, 10.5, 10.5], "supercells": {"small": {"atoms": 80, "nearest_image_Å": 10.2}, "main": {"atoms": 160, "nearest_image_Å": 14.4, "matrix": [[-1, 1, 0], [-1, -1, -2], [-1, -2, -1]], "k_point": [-0.02, 0.52, -0.25]}, "large": {"atoms": 320, "nearest_image_Å": 17.6}}}, "notes_on_the_results": {"notes_with_values_in_HSE06_unless_they_name_another_method": ["Ge_In–Mg_In(+2) has a state in which atoms of the host have joined or left their sites to take the further holes, which isn't counted. It would lie under the less positive charges for a Fermi level below 0.68 eV.", "Mg_In(+1) has a state in which atoms of the host have joined or left their sites to take the further holes, which isn't counted. It would lie under the less positive charges for a Fermi level below 1.19 eV. The state that is given lies 1.26 eV above it.", "Mg_In(+2) has a state in which atoms of the host have joined or left their sites to take the further holes, which isn't counted. It would lie under the less positive charges for a Fermi level below 0.95 eV.", "In HSE06 the host traps a hole by itself, 0.11 eV from the band's edge, so a further one that a defect holds no more than 0.05 eV deeper isn't counted."]}, "run_times": ["search of many r²SCAN relaxations, four at a time, in the small cell, 8 runs (80 atoms): 515 to 3,218 s each on 16 vCPUs (AMD EPYC, Intel Xeon).", "r²SCAN relaxation, in the main cell, 15 runs: 64 to 332 s each on 8 vCPUs (AMD EPYC).", "HSE06 band edges, in the primitive cell (40 atoms): 15 s on 32 vCPUs (AMD EPYC).", "r²SCAN band edges, in the primitive cell, 2 runs (40 atoms): 7 to 12 s each on 32 vCPUs (AMD EPYC).", "HSE06 relaxation, in the main cell, 15 runs: 6 to 36 s each on one H100.", "r²SCAN relaxation, in the large cell: 54 s on 32 vCPUs (AMD EPYC).", "r²SCAN relaxation, in the large cell, 2 runs: 6 to 12 s each on one H100.", "PBE0 relaxation, in the main cell, 4 runs: 6 to 12 s each on one H100.", "PBE0 band edges, in the primitive cell (40 atoms): 12 s on 32 vCPUs (AMD EPYC)."]}